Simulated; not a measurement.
{"series": "Reduction of V(V) with n × chloride, at a net charge of −1, to V(IV), with a proton for each electron", "what_changes": "the number of ligands, n", "about": "These values are gathered from the members' own records, and the series may have further members that aren't given here. A pair of members is compared in the methods that have both. The methods disagree on it if two put it in opposite orders, each by more than any stated margin, and it's otherwise too close to tell if one is within that margin. Signs are counted likewise. A percentage is null where the mean size is within the margin. Agreement between methods doesn't show that they're right.", "quantities": [{"quantity": "standard potential against the hydrogen electrode, in V, with 12 outer waters", "methods_and_checks": ["Single points in def2-TZVPD and SMD water, with any CCSD(T) in a local approximation (DLPNO) and near its basis limit, on B3LYP-D4's structures and vibrations of the lowest forms that a learned potential proposed, at 25 °C. Any CCSD(T) has ωB97M-V's outer waters. All methods share their arrangements, which scatter by about 6 kJ/mol a solute, so small differences between members may be chance. Against 76 potentials that were measured, or follow from measured constants, ωB97M-V's values with 12 outer waters were 0.20 V off on average (34% of their mean size), with a mean error of +0.12. The other methods' average misses were: PBE0-D3(BJ) 0.19, r²SCAN-D4 0.31, CCSD(T) 0.08 (on 12). Between like-charged cases that differ only in the ion or the ligand, the 104 changes were off by 35% of their measured mean size, and 96% of the 83 of 0.2 V or more had the right sign. Within one oxidation state, the 46 changes were off by 14% of their measured mean size, and 100% of the 35 of 0.2 V or more had the right sign. The check of ωB97M-V, whose marks were 0.3 V, 50% and 85%, was passed."], "members": [{"member": "n = 1", "note": "[VO₂Cl(OH)]⁻ + H₂O + H⁺ + e⁻ ⇌ [VOCl(OH)₂(H₂O)]⁻.", "ωB97M-V": 0.89, "PBE0-D3(BJ)": 0.62, "r²SCAN-D4": 0.14}, {"member": "n = 2", "note": "[VO₂Cl₂]⁻ + H₂O + H⁺ + e⁻ ⇌ [VOCl₂(OH)(H₂O)]⁻.", "ωB97M-V": 1.21, "PBE0-D3(BJ)": 0.93, "r²SCAN-D4": 0.44}], "agreement": {"margin": 0.05, "all methods": {"on_each_member's_sign": {"agree": 2, "disagree": 0}, "on_each_pair's_order": {"agree": 1, "disagree": 0}}, "PBE0-D3(BJ) against ωB97M-V": {"on_each_member's_sign": {"agree": 2, "disagree": 0}, "on_each_pair's_order": {"agree": 1, "disagree": 0}, "mean_difference": -0.275, "mean_absolute_difference_as_percent_of_the_mean_size": 26.2, "mean_absolute_difference_in_changes_between_members_as_percent_of_their_mean_size": 3.1}, "r²SCAN-D4 against ωB97M-V": {"on_each_member's_sign": {"agree": 2, "disagree": 0}, "on_each_pair's_order": {"agree": 1, "disagree": 0}, "mean_difference": -0.76, "mean_absolute_difference_as_percent_of_the_mean_size": 72.4, "mean_absolute_difference_in_changes_between_members_as_percent_of_their_mean_size": 6.3}}}, {"quantity": "standard potential against the hydrogen electrode, in V, with no outer waters", "methods_and_checks": ["Single points in def2-TZVPD and SMD water, with any CCSD(T) in a local approximation (DLPNO) and near its basis limit, on B3LYP-D4's structures and vibrations of the lowest forms that a learned potential proposed, at 25 °C. Each species' form was chosen by ωB97M-V, allowing for outer waters, and so needn't be its lowest without them, or in another method. Against 76 potentials that were measured, or follow from measured constants, ωB97M-V's values with no outer waters were 0.47 V off on average (83% of their mean size), with a mean error of +0.43. The other methods' average misses were: PBE0-D3(BJ) 0.36, r²SCAN-D4 0.27, LC-ωPBE-D3(BJ) 0.44, CCSD(T) 0.29 (on 12). Between like-charged cases that differ only in the ion or the ligand, the 104 changes were off by 29% of their measured mean size, and 99% of the 83 of 0.2 V or more had the right sign. Within one oxidation state, the 46 changes were off by 18% of their measured mean size, and 100% of the 35 of 0.2 V or more had the right sign. The check of ωB97M-V, whose marks were 0.3 V, 50% and 85%, was missed."], "members": [{"member": "n = 1", "note": "[VO₂Cl(OH)]⁻ + H₂O + H⁺ + e⁻ ⇌ [VOCl(OH)₂(H₂O)]⁻.", "ωB97M-V": 0.58, "PBE0-D3(BJ)": 0.38, "r²SCAN-D4": -0.09, "LC-ωPBE-D3(BJ)": 0.53}, {"member": "n = 2", "note": "[VO₂Cl₂]⁻ + H₂O + H⁺ + e⁻ ⇌ [VOCl₂(OH)(H₂O)]⁻.", "ωB97M-V": 0.83, "PBE0-D3(BJ)": 0.62, "r²SCAN-D4": 0.15, "LC-ωPBE-D3(BJ)": 0.79}], "agreement": {"margin": 0.05, "all methods": {"on_each_member's_sign": {"agree": 1, "disagree": 1}, "on_each_pair's_order": {"agree": 1, "disagree": 0}}, "PBE0-D3(BJ) against ωB97M-V": {"on_each_member's_sign": {"agree": 2, "disagree": 0}, "on_each_pair's_order": {"agree": 1, "disagree": 0}, "mean_difference": -0.205, "mean_absolute_difference_as_percent_of_the_mean_size": 29.1, "mean_absolute_difference_in_changes_between_members_as_percent_of_their_mean_size": 4.0}, "r²SCAN-D4 against ωB97M-V": {"on_each_member's_sign": {"agree": 1, "disagree": 1}, "on_each_pair's_order": {"agree": 1, "disagree": 0}, "mean_difference": -0.675, "mean_absolute_difference_as_percent_of_the_mean_size": 95.7, "mean_absolute_difference_in_changes_between_members_as_percent_of_their_mean_size": 4.0}, "LC-ωPBE-D3(BJ) against ωB97M-V": {"on_each_member's_sign": {"agree": 2, "disagree": 0}, "on_each_pair's_order": {"agree": 1, "disagree": 0}, "mean_difference": -0.045, "mean_absolute_difference_as_percent_of_the_mean_size": 6.4, "mean_absolute_difference_in_changes_between_members_as_percent_of_their_mean_size": 4.0}}}]}